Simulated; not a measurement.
{"formula": "Ba2NiRuSi2", "space_group": "P-4m2", "property": "relaxed structure and formation energy", "method": {"name": "r²SCAN+rVV10", "program": "dft", "known_error": "On layered crystals in our tests, it missed measured formation enthalpies by 0.08 eV per atom and volumes by 1.9% on average. Its competing phases and elements may have used any of our builds. Put on one zero, their energies agreed within 0.13 meV per atom in nine of ten, but about one magnetic run in fifty ended in another state."}, "notes": ["A learned potential took the relaxation's first steps, and DFT finished it. No distortion of lower symmetry was looked for, except any that an order of spins or orbitals brings, so the crystal may be unstable against one.", "In our tests the cohesive energies of 22 transition metals missed by 0.4 eV per atom on average, and a compound carries its elements' errors in proportion.", "The states at the Fermi level are averaged over about 0.1 eV.", "Our list of phases has no other structure of this formula, so none was compared."], "values": {"formation_energy_eV_per_atom": -0.573, "energy_above_hull_meV_per_atom": 0, "cohesive_energy_eV_per_atom": 4.85, "band_gap_eV": 0.0, "states_at_fermi_level_per_eV_per_atom": 0.46, "unenhanced_sommerfeld_coefficient_mJ_per_K2_per_mol_of_atoms": 1.07, "density_g_per_cm3": 5.1, "volume_Å3_per_atom": 26.64, "magnetic_order": "antiferromagnetic", "kind_of_order_is_decided_in_this_method": true, "net_moment_μB_per_formula_unit": 0.0, "dimensions_of_bonding": 2, "is_polar": false, "nearest_neighbours_Å": {"Ni–Si": 2.33, "Ru–Si": 2.33, "Ba–Si": 3.33}, "neighbours": {"Ba": "4 Si at 3.33 Å, 2 Ni at 3.55 Å, 2 Ru at 3.55 Å and 4 Ba at 4.01 Å", "Ni": "4 Si at 2.33 Å, 4 Ru at 2.84 Å and 4 Ba at 3.55 Å", "Ru": "4 Si at 2.33 Å, 4 Ni at 2.84 Å and 4 Ba at 3.55 Å", "Si": "2 Ni at 2.33 Å, 2 Ru at 2.33 Å and 4 Ba at 3.33 Å"}, "shortest_distances_of_other_pairs_Å": {"Si–Si": 3.7}, "lowest_mixture_of_other_formulas": [{"formula": "BaNiSi", "space_group": "Cmce", "share_of_atoms": 0.5, "formation_energy_eV_per_atom": -0.533, "structure_is_by_analogy": true}, {"formula": "BaRuSi", "space_group": "P4/nmm", "share_of_atoms": 0.5, "formation_energy_eV_per_atom": -0.608, "structure_is_from": "OQMD"}], "energy_above_that_mixture_meV_per_atom": -2}, "structure": {"cell": {"a": 4.011, "c": 9.936}, "sites": [["Ba", "2g", 0, 0.5, 0.2948], ["Ni", "1a", 0, 0, 0], ["Ru", "1b", 0.5, 0.5, 0], ["Si", "2g", 0, 0.5, 0.8805]], "relaxed_in": "r²SCAN+rVV10", "before_relaxation": {"source": "a calculated one from the Open Quantum Materials Database", "space_group": "P-4m2", "cell": {"a": 4.056, "c": 10.067}, "sites": [["Ba", "2g", 0, 0.5, 0.2912], ["Ni", "1a", 0, 0, 0], ["Ru", "1b", 0.5, 0.5, 0], ["Si", "2g", 0, 0.5, 0.8806]]}}, "notes_on_the_results": {"notes": ["The hull is built from a list of measured and predicted phases of these elements, in the same method. Most of those were relaxed by a learned potential and then loosely by DFT, which in a few left the potential's cell as it was. Unlike the crystal, the competing phases and elements weren't searched for opposed orders of spins that no one atom holds, which could lower some of them.", "The strongest bonds, judged by their lengths, form layers, and the shortest contact between those is Ba–Ba at 4.97 Å.", "The formation energy is relative to bcc Ba, ferromagnetic fcc Ni, hcp Ru and diamond Si.", "Each spin is spread over several atoms or lies between them. The spin density's absolute value adds up to 0.74 μB per formula unit, and the moments within atomic spheres, without their signs, to 0.10. The state that counts as parallel spins has a net moment of 0.70 μB per formula unit. DFT often gives a metal weak moments that the real one lacks, so this one's may not be real."]}, "run_times": {"relaxation_and_ground_state": ["The learned potential PET-OMat, first guess at the structure, which DFT may not use (6 atoms): 7 s on 4 vCPUs (Intel Xeon).", "r²SCAN+rVV10 single point, 22 runs: from 6 s (6 atoms, 150 k-points, spin-polarised, light settings) to 7.5 min (12 atoms, 676 k-points, spin-polarised) on 4 vCPUs, summing to 21 min.", "r²SCAN+rVV10 single point, 3 runs (12 atoms, spin-polarised, light settings): from 13 s to 38 s (both of those: 144 k-points) on 16 vCPUs (AMD EPYC), summing to 83 s.", "r²SCAN+rVV10 relaxation, 4 runs (6 atoms): from 15 s (576 k-points, 5 steps) to 28 s (576 k-points, spin-polarised, 5 steps) on 16 vCPUs (AMD EPYC), summing to 79 s.", "r²SCAN+rVV10 relaxation, 2 runs: 23 s (6 atoms, 256 k-points, 5 steps) and 3.6 min (12 atoms, 288 k-points, spin-polarised, 4 steps) on 4 vCPUs.", "r²SCAN+rVV10 single point (12 atoms, 144 k-points, spin-polarised, light settings): 41 s on 16 vCPUs (AMD EPYC).", "r²SCAN+rVV10 single point, 4 runs (12 atoms, spin-polarised, light settings): from 53 s to 2.4 min (both of those: 64 k-points) on 4 vCPUs (Intel Xeon), summing to 6.2 min.", "r²SCAN+rVV10 single point with band energies (12 atoms, 288 k-points, bands at 96 k-points, spin-polarised): 2.8 min on 4 vCPUs (Intel Xeon).", "Together these used 3.2 vCPU-hours."]}}